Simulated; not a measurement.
{"formula": "PaPuGe2O8", "space_group": "I-4m2", "property": "band gap", "method": {"name": "HSE06, without phonons or spin–orbit coupling", "program": "dft", "known_error": "We have no test on such magnets, and in our tests on four magnetic dioxides of actinides HSE06 missed the measured gap by 0.3 eV on average."}, "notes": ["The least direct gap is taken within one spin.", "HSE06 with spin–orbit coupling isn't set up here for magnets.", "Spin–orbit coupling, which is left out, splits a partly filled f shell, and may change this gap markedly.", "Coordinates of k are in the reciprocal axes of the conventional cell.", "The remaining notes are on the crystal's structure and ground state.", "Few compounds of Pa have been made, so a missing competing phase is likelier than usual.", "A partly filled 5f shell has several states in r²SCAN, and a calculation can end in one that is up to 0.1 eV per atom above the lowest, with another gap and another ranking of the magnetic orders.", "r²SCAN puts the filled 5f levels of plutonium too high and the empty ones too low, so the real gap may be much wider than r²SCAN's, as it was by 1.5 to 2 eV in our tests of three dioxides.", "The ground state's two gaps alone don't show whether spin–orbit coupling has inverted the bands.", "r²SCAN can choose the wrong magnetic order, or give one to a crystal that really has none."], "caution": "The crystal's structure or ground state is in some doubt; see the notes after the results.", "values": {"band_gap_eV": 1.86, "gap_type": "indirect", "valence_top_at": "zone-boundary point k = (1, 0, 0)", "conduction_bottom_at": "zone-boundary point k = (0.5, 0, 0.5)", "least_direct_gap_eV": 1.91, "least_direct_gap_at": "zone-boundary point k = (0.5, 0, 0.5)", "band_gap_with_spin_orbit_eV": null}, "structure": {"cell": {"a": 7.126, "c": 6.468}, "sites": [["Pa", "2a", 0, 0, 0], ["Pu", "2c", 0, 0.5, 0.25], ["Ge", "2b", 0, 0, 0.5], ["Ge", "2d", 0, 0.5, 0.75], ["O", "8i", 0.1772, 0, 0.6881], ["O", "8i", 0.3105, 0, 0.0762]], "relaxed_in": "r²SCAN", "starting_structure": "a calculated one from the Alexandria database"}, "ground_state": {"method": "r²SCAN", "program": "dft", "energy_above_hull_meV_per_atom": 54, "band_gap_eV": 0.36, "band_gap_with_spin_orbit_eV": 0.19, "magnetic_order": "ferromagnetic"}, "notes_on_the_results": {"notes": ["Both edges belong to the majority spin.", "The remaining notes are on the crystal's structure and ground state.", "The ground state's moments on plutonium are the spins alone, without the orbital moments that spin–orbit coupling brings. The real moments on plutonium, and their order, may be quite different, or they may vanish."]}, "run_times": {"this_property": ["HSE06 single point with band energies, 2 runs (12 atoms, 45 k-points, bands at 5 k-points, spin-polarised): 2.2 to 2.5 min each on 16 vCPUs (Intel Xeon).", "PBEsol+U single point, 2 runs (12 atoms, 3×3×3 k-mesh, spin-polarised): 14 to 25 s each on 4 vCPUs (Intel Xeon).", "PBEsol+U search for the lowest filling of the orbitals (12 atoms, 3×3×3 k-mesh, spin-polarised, light settings): 89 s on 4 vCPUs (Intel Xeon).", "Together these used 84 vCPU-minutes."]}}